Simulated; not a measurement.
{"formula": "Mn6TaO12", "space_group": "R-3", "property": "orbital make-up of the electronic states", "method": {"name": "r²SCAN+U (U = 1.7 eV on Mn), with Löwdin's projections of the states", "program": "our DFT code", "known_error": "In our tests on eleven compounds of Cr to Ni, VASP's U, which acts on other orbitals than our DFT code's, gave the d states 1 to 9 points more of the valence edge, in one made the lowest empty state another band's, and moved the d states' centre up by up to 0.4 eV and the anion's p down by up to 0.6 in the five where those were compared, while another choice of orbitals often changes a share by 10 to 60% of itself."}, "notes": ["Our DFT code projects the states on free atoms' orbitals, made orthogonal by Löwdin's method, and our own script averages over energy, so counts and shares are approximate.", "A shell's centre is the mean energy of the middle 80% of its filled states, over all its element's atoms, and its marks are the means around their 10% and 90% points. Its count includes its share of the bonds, so a formally empty shell has one too.", "What a shell has below the lowest energy that is counted, as in the 2s bands of N, O and F, is left out, so its count can be short.", "Energies are from the Fermi level, and states are counted down to −12 eV. A shell may have gaps between its marks, so its centre is a mean and needn't be a level. Weight in a distant band can pull a mark far out, and the centre too.", "The U lowers the filled states of the shell that it acts on and raises the empty ones, so these figures depend on its size.", "Densities of states are of both spins, and are converged to about 5%, except beside narrow peaks and in dips. Those at the Fermi level are averaged over about 0.1 eV, so beside a steep edge they take in its tail.", "The rest of the states lies in shells that aren't named, such as most elements' outer s, or in no orbital, as between the atoms. Most metals' empty p shells aren't projected on, so their neighbours' counts and shares take in part of that weight.", "These states are calculated without spin–orbit coupling, which would split Ta 5d.", "The remaining notes are on the crystal's structure and ground state.", "r²SCAN+U can choose the wrong magnetic order, or give one to a crystal that really has none.", "With a U, an order of the d orbitals can distort a crystal far more than it really does."], "caution": "The crystal's structure or ground state is in some doubt; see the notes after the results.", "structure": {"cell": {"a": 8.824, "c": 17.951}, "sites": [["Mn", "18f", 0.0072, 0.7689, 0.4328], ["Mn", "18f", 0.0583, 0.8025, 0.9077], ["Ta", "6c", 0, 0, 0.2761], ["O", "18f", 0.0027, 0.1892, 0.67], ["O", "18f", 0.0145, 0.2362, 0.4557], ["O", "18f", 0.0461, 0.8445, 0.0743], ["O", "18f", 0.0548, 0.8484, 0.7921]], "relaxed_in": "r²SCAN+U (U = 1.7 eV on Mn)", "starting_structure": "a calculated one from the Alexandria database"}, "values": {"filled_shells": {"Mn 3d": {"electrons_per_atom": 4.9, "centre_eV": -4.03, "lower_mark_eV": -6.3, "upper_mark_eV": -1.4}, "Ta 5d": {"electrons_per_atom": 2.3, "centre_eV": -4.9, "lower_mark_eV": -6.5, "upper_mark_eV": -2.1}, "O 2p": {"electrons_per_atom": 5.0, "centre_eV": -3.79, "lower_mark_eV": -6.2, "upper_mark_eV": -1.4}}, "states_at_the_fermi_level_per_eV_per_atom": 0.19, "mean_states_per_eV_per_atom_in_ranges_from_the_fermi_level": {"−1.5 to 0 eV": 0.34, "−0.3 to 0 eV": 0.2, "0 to 0.3 eV": 0.18, "0 to 1.5 eV": 0.12}, "shares_at_the_fermi_level_percent": {"O 2p": 60, "Mn 3d": 36, "Ta 5d": 1, "the rest": 4}, "states_at_the_fermi_level_per_eV_per_atom_of_its_element": {"Mn 3d": 0.22, "Ta 5d": 0.019, "O 2p": 0.18}}, "ground_state": {"method": "r²SCAN+U", "program": "our DFT code", "energy_above_hull_meV_per_atom": 65, "magnetic_order": "ferromagnetic", "kind_of_order_is_decided_in_this_method": false}, "notes_on_the_results": {"notes": ["Within 1.5 eV of the Fermi level the density of states, per eV and atom and averaged over about 0.1 eV, is highest (0.66) at the lower end of that range. Unaveraged, it is under 0.002, as in a gap or a very light band, from about +0.18 to +0.72 eV.", "The remaining notes are on the crystal's structure and ground state.", "The crystal's relaxation began in space group R-3 with 19 atoms in the primitive cell, and didn't keep that symmetry.", "The electrons with a U may settle in several states, and this is the lowest that a search found in this cell.", "The ground state's Fermi level lies about 0.2 eV below a gap of about 0.6 eV, with 2 holes between them for every 38 atoms.", "The crystal comes out as a metal with its U, which suits insulators: a U favours moments, and an order of charges or orbitals that would open a gap can be missed."]}, "run_times": {"this_property": ["Our DFT code, r²SCAN+U single point with density of states (76 atoms, 5×5×5 k-mesh, 10×10×10 k-mesh for the density of states, spin-polarised): 50 min on 16 vCPUs (AMD EPYC)."]}}